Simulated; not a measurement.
{"formula": "ZnV2O6", "space_group": "C2/m", "property": "shifts of the vibrations at Γ with pressure", "method": {"name": "harmonic modes at Γ, from force constants by perturbation theory in r²SCAN, in cells with 2% less and more volume, with the shape and atoms relaxed", "program": "The DFT code, with our own scripts for the modes and their slopes", "known_error": "In our tests on 14 insulators without moments, half of 62 measured slopes, all under 10 cm⁻¹ per GPa, were met within 0.4, and nine in ten within 1.1."}, "notes": ["A Grüneisen parameter is −d ln ν/d ln V, and a slope is that times the frequency over the bulk modulus, both at zero pressure and 0 K.", "In our tests, two codes' Grüneisen parameters differed by up to 0.15 for lines above 170 cm⁻¹, and mostly by up to 0.4 for those from 90 to 150, and none under 90 was compared. For a line near 90 cm⁻¹ that pressure softens fast, they were −5.9 and −4.4.", "Polar modes are taken at their transverse frequencies.", "The cell's angles change too, so the axes' changes needn't add up to the volume's.", "The remaining notes are on the crystal's structure and ground state.", "A measured crystal that otherwise matches it is reported with a distortion to a lower symmetry, which the calculated one lacks.", "In our tests on thirteen oxides of pentavalent V, the gap in r²SCAN was from 13% narrower than the measured one to 30% wider, and more often wider."], "structure": {"cell": {"a": 9.265, "b": 3.477, "c": 6.633, "beta": 110.34}, "sites": [["Zn", "2a", 0, 0, 0], ["V", "4i", 0.1958, 0, 0.6607], ["O", "4i", 0.0379, 0, 0.7276], ["O", "4i", 0.3059, 0, 0.4325], ["O", "4i", 0.3458, 0, 0.8888]], "relaxed_in": "r²SCAN", "starting_structure": "a measured one from the Crystallography Open Database"}, "values": {"highest_mode_slope_cm-1_per_GPa": -12.0, "highest_mode_gruneisen_parameter": -0.39, "least_gruneisen_parameter_of_modes_from_50_cm-1": null, "modes": [{"frequency_cm-1": 74, "symmetry": "Au", "allowed_in": "infrared", "gruneisen_parameter": 2.1, "slope_cm-1_per_GPa": 5.1, "kinetic_energy_and_motion": "Zn 75%, V 15%"}, {"frequency_cm-1": 130, "symmetry": "Bu", "allowed_in": "infrared", "gruneisen_parameter": -0.4, "slope_cm-1_per_GPa": -1.6, "kinetic_energy_and_motion": "Zn 73%, O 20%"}, {"frequency_cm-1": 150, "symmetry": "Ag", "allowed_in": "Raman", "gruneisen_parameter": null, "slope_cm-1_per_GPa": null, "kinetic_energy_and_motion": "V 54%, O 46%"}, {"frequency_cm-1": 173, "symmetry": "Bg", "allowed_in": "Raman", "gruneisen_parameter": 0.04, "slope_cm-1_per_GPa": 0.2, "kinetic_energy_and_motion": "V 70%, O 30%"}, {"frequency_cm-1": 180, "symmetry": "Bu", "allowed_in": "infrared", "gruneisen_parameter": 0.7, "slope_cm-1_per_GPa": 4.1, "kinetic_energy_and_motion": "O 51%, Zn 38%"}, {"frequency_cm-1": 216, "symmetry": "Ag", "allowed_in": "Raman", "gruneisen_parameter": 1.88, "slope_cm-1_per_GPa": 13.0, "kinetic_energy_and_motion": "O 79%, V 21%"}, {"frequency_cm-1": 271, "symmetry": "Bg", "allowed_in": "Raman", "gruneisen_parameter": 0.61, "slope_cm-1_per_GPa": 5.3, "kinetic_energy_and_motion": "O 100%"}, {"frequency_cm-1": 284, "symmetry": "Bu", "allowed_in": "infrared", "gruneisen_parameter": 0.05, "slope_cm-1_per_GPa": 0.5, "kinetic_energy_and_motion": "O 80%"}, {"frequency_cm-1": 286, "symmetry": "Au", "allowed_in": "infrared", "gruneisen_parameter": 0.57, "slope_cm-1_per_GPa": 5.2, "kinetic_energy_and_motion": "O 70%, V 30%"}, {"frequency_cm-1": 293, "symmetry": "Ag", "allowed_in": "Raman", "gruneisen_parameter": 0.52, "slope_cm-1_per_GPa": 4.9, "kinetic_energy_and_motion": "O 78%, V 22%"}, {"frequency_cm-1": 304, "symmetry": "Bg", "allowed_in": "Raman", "gruneisen_parameter": -0.01, "slope_cm-1_per_GPa": -0.1, "kinetic_energy_and_motion": "O 74%, V 26%"}, {"frequency_cm-1": 314, "symmetry": "Au", "allowed_in": "infrared", "gruneisen_parameter": 0.55, "slope_cm-1_per_GPa": 5.6, "kinetic_energy_and_motion": "O 98%"}, {"frequency_cm-1": 347, "symmetry": "Ag", "allowed_in": "Raman", "gruneisen_parameter": 1.05, "slope_cm-1_per_GPa": 11.7, "kinetic_energy_and_motion": "O 69%, V 31%"}, {"frequency_cm-1": 374, "symmetry": "Bu", "allowed_in": "infrared", "gruneisen_parameter": -0.73, "slope_cm-1_per_GPa": -8.8, "kinetic_energy_and_motion": "O 65%, V 25%"}, {"frequency_cm-1": 395, "symmetry": "Bu", "allowed_in": "infrared", "gruneisen_parameter": 0.63, "slope_cm-1_per_GPa": 8.0, "kinetic_energy_and_motion": "O 83%, Zn 16%"}, {"frequency_cm-1": 435, "symmetry": "Ag", "allowed_in": "Raman", "gruneisen_parameter": 0.48, "slope_cm-1_per_GPa": 6.8, "kinetic_energy_and_motion": "O 84%, V 16%"}, {"frequency_cm-1": 523, "symmetry": "Au", "allowed_in": "infrared", "gruneisen_parameter": -0.14, "slope_cm-1_per_GPa": -2.3, "kinetic_energy_and_motion": "O 85%; stretches V–O"}, {"frequency_cm-1": 523, "symmetry": "Ag", "allowed_in": "Raman", "gruneisen_parameter": -0.3, "slope_cm-1_per_GPa": -5.1, "kinetic_energy_and_motion": "O 93%"}, {"frequency_cm-1": 535, "symmetry": "Bu", "allowed_in": "infrared", "gruneisen_parameter": -0.66, "slope_cm-1_per_GPa": -11.3, "kinetic_energy_and_motion": "O 70%, V 28%"}, {"frequency_cm-1": 732, "symmetry": "Bg", "allowed_in": "Raman", "gruneisen_parameter": -0.43, "slope_cm-1_per_GPa": -10.1, "kinetic_energy_and_motion": "O 96%; stretches V–O"}, {"frequency_cm-1": 806, "symmetry": "Ag", "allowed_in": "Raman", "gruneisen_parameter": -0.21, "slope_cm-1_per_GPa": -5.4, "kinetic_energy_and_motion": "O 68%, V 32%; stretches V–O"}, {"frequency_cm-1": 824, "symmetry": "Bu", "allowed_in": "infrared", "gruneisen_parameter": -0.61, "slope_cm-1_per_GPa": -16.1, "kinetic_energy_and_motion": "O 72%, V 28%; stretches V–O"}, {"frequency_cm-1": 881, "symmetry": "Bu", "allowed_in": "infrared", "gruneisen_parameter": -0.32, "slope_cm-1_per_GPa": -8.9, "kinetic_energy_and_motion": "O 86%; stretches V–O"}, {"frequency_cm-1": 950, "symmetry": "Ag", "allowed_in": "Raman", "gruneisen_parameter": -0.39, "slope_cm-1_per_GPa": -12.0, "kinetic_energy_and_motion": "O 83%, V 17%; stretches V–O"}], "bulk_modulus_GPa": 31, "percent_change_of_axes_for_1_percent_of_volume": {"a": 0.18, "b": 0.01, "c": 0.43}}, "measured": ["Measured: bulk modulus 129 GPa (monoclinic ambient phase, 300 K, high-pressure synchrotron powder XRD)."], "ground_state": {"method": "r²SCAN", "program": "dft", "energy_above_hull_meV_per_atom": 5, "magnetic_order": "none"}, "notes_on_the_results": {"notes": ["The line at 150 cm⁻¹ moves too unevenly on the two sides to have a single slope. Squeezing and stretching give Grüneisen parameters of 4.28 and 2.20. Any other figure for such a line is the mean of the two sides', and counts as no value.", "A separate calculation of its harmonic spectrum, by frozen waves, found no imaginary mode at its own wavevectors.", "The remaining notes are on the crystal's structure and ground state.", "The crystal's relaxation began in space group C2 with 9 atoms in the primitive cell, and ended within 0.03 Å of the higher symmetry of space group C2/m."]}, "run_times": {"this_property": ["r²SCAN relaxation in a fixed cell, 5 runs (9 atoms, 480 k-points): from 7 s (1 step) to 66 s (6 steps) on 4 vCPUs, summing to 3.7 min.", "r²SCAN relaxation in a fixed cell, 4 runs (9 atoms, 480 k-points, 4 steps): 12 to 16 s each on 16 vCPUs (AMD EPYC), summing to 53 s.", "r²SCAN DFPT Γ-point phonons with their ground state, 3 runs (9 atoms, 144 k-points): 15 to 16 s each on 16 vCPUs (AMD EPYC), summing to 46 s.", "Together these used 41 vCPU-minutes."]}}